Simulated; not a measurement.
{"formula": "AgPuH2Cl8", "space_group": "P-1", "property": "band gap", "method": {"name": "HSE06, without phonons or spin–orbit coupling", "program": "dft", "known_error": "We have no test on such magnets, and in our tests on four magnetic dioxides of actinides HSE06 missed the measured gap by 0.3 eV on average."}, "notes": ["The least direct gap is taken within one spin.", "Spin–orbit coupling, which is left out, splits a partly filled f shell, and may change this gap markedly.", "Coordinates of k are in the reciprocal axes of the conventional cell.", "The remaining notes are on the crystal's structure and ground state.", "A partly filled 5f shell has several states in r²SCAN, and a calculation can end in one that is up to 0.1 eV per atom above the lowest, with another gap and another ranking of the magnetic orders.", "r²SCAN puts the filled 5f levels of plutonium too high and the empty ones too low, so the real gap may be much wider than r²SCAN's, as it was by 1.5 to 2 eV in our tests of three dioxides.", "r²SCAN+rVV10 can choose the wrong magnetic order, or give one to a crystal that really has none."], "caution": "The crystal's structure or ground state is in some doubt; see the notes after the results.", "structure": {"cell": {"a": 6.125, "b": 6.587, "c": 7.163, "alpha": 89.43, "beta": 89.77, "gamma": 87.9}, "sites": [["Ag", "1a", 0, 0, 0], ["Pu", "1b", 0, 0, 0.5], ["H", "2i", 0.2655, 0.3577, 0.1786], ["Cl", "2i", 0.2482, 0.835, 0.2427], ["Cl", "2i", 0.2495, 0.838, 0.7586], ["Cl", "2i", 0.2429, 0.3074, 0.4917], ["Cl", "2i", 0.2624, 0.3509, -0.0032]], "relaxed_in": "r²SCAN+rVV10", "starting_structure": "a calculated one from the Alexandria database"}, "values": {"band_gap_eV": 1.37, "gap_type": "indirect", "valence_top_at": "zone-boundary point k = (0.5, 0, 0.5)", "conduction_bottom_at": "zone-boundary point k = (0, 0, 0.5)", "least_direct_gap_eV": 1.41, "least_direct_gap_at": "zone-boundary point k = (0, 0.5, 0.5)", "band_gap_with_spin_orbit_eV": null}, "ground_state": {"method": "r²SCAN+rVV10", "program": "dft", "energy_above_hull_meV_per_atom": 33, "band_gap_eV": 0.57, "band_gap_with_spin_orbit_eV": 0.41, "magnetic_order": "ferrimagnetic", "kind_of_order_is_decided_in_this_method": false}, "notes_on_the_results": {"notes": ["Both edges belong to the majority spin.", "HSE06 with spin–orbit coupling isn't set up here for magnets. The change that the coupling makes in r²SCAN+rVV10 would leave a gap of 1.21 eV, but what it does to this partly filled shell there needn't hold in HSE06.", "The remaining notes are on the crystal's structure and ground state.", "The ground state's moments on plutonium are the spins alone, without the orbital moments that spin–orbit coupling brings. The real moments on plutonium, and their order, may be quite different, or they may vanish.", "The magnetic order is undecided, since the lowest states are too close to rank with confidence."]}, "run_times": {"this_property": ["HSE06 single point with band energies, 2 runs (12 atoms, 36 k-points, bands at 6 k-points, spin-polarised): 7.3 to 12 min each on 16 vCPUs.", "PBEsol+U single point, 2 runs (12 atoms, 8 k-points, spin-polarised): 19 to 25 s each on 4 vCPUs (Intel Xeon).", "PBEsol+U search for the lowest filling of the orbitals (12 atoms, 8 k-points, spin-polarised, light settings): 2.8 min on 4 vCPUs (Intel Xeon).", "Together these used 5.5 vCPU-hours."]}}